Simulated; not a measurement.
{"formula": "Sc5Se8", "space_group": "C2/m", "property": "surface energy and work function", "of": {"face": "(3 1 -2)", "termination": "Se, with Se at 0.12 Å and Sc at 0.73 Å beneath it as cut"}, "method": {"name": "r²SCAN+rVV10 on a slab", "program": "dft", "known_error": "In our r²SCAN tests, work functions were 0.2 eV too low on average and up to 0.7 (37 faces of 16 crystals), and five elements' mean surface energies within 21% of measurement; compounds' are untested."}, "notes": ["The surface stress is rough: in our test on one face of a metal, it went from 0.8 to 1.9 N/m with the mesh and the thickness.", "The cut breaks 8.9 Sc–Se (2.65 to 2.76 Å) and 2.2 Sc–Sc (3.35 Å) bonds per nm², for the two new faces together.", "The slab is bare and stoichiometric. A learned potential (PET-OMat) chose its cut and starting positions, from which r²SCAN+rVV10 relaxed it. A reconstruction may have been missed, and no other thickness was tried."], "caution": "Some of these results are doubtful; see the notes after them.", "values": {"surface_energy_J_per_m2": 0.58, "work_function_eV": 4.85, "tensile_surface_stress_averaged_over_directions_N_per_m": 0.3, "outer_atoms_move_out_from_slab_middle_A": {"Se": 0.15}}, "structure": {"cell": {"a": 12.549, "b": 7.672, "c": 9.024, "beta": 132.95}, "sites": [["Sc", "2a", 0, 0, 0], ["Sc", "4h", 0, 0.2607, 0.5], ["Sc", "4i", 0.2708, 0, 0.0075], ["Se", "4i", 0.0261, 0, 0.3217], ["Se", "4i", 0.4544, 0, 0.6628], ["Se", "8j", 0.2102, 0.2401, 0.1696]], "relaxed_in": "r²SCAN+rVV10", "starting_structure": "a calculated one from the Alexandria database", "slab": {"atoms": 39, "thickness_A": 10.6, "surface_cell": {"a": 7.64, "b": 11.98, "gamma": 99.4}}}, "ground_state": {"method": "r²SCAN+rVV10", "program": "dft", "energy_above_hull_meV_per_atom": 78, "magnetic_order": "none"}, "notes_on_the_results": {"notes": ["Relaxing forms new Se–Se bonds of 2.60 Å.", "It moves Se atoms by up to 2.0 Å, so the values are of a face that has rearranged, and may no longer end as it was cut."]}, "run_times": {"this_property": ["The learned potential PET-OMat, first guess at the structure, which DFT may not use (13 atoms): 12 s on 4 vCPUs (AMD EPYC).", "The learned potential PET-OMat, screening and relaxations of candidate slabs, 3 runs (at most 112 atoms): from 58 s (1 face) to 3.5 min (13 faces) on 16 vCPUs, summing to 5.5 min.", "r²SCAN+rVV10 relaxation in a fixed cell, 3 runs (cell with vacuum): from 36 s (26 atoms, 25 k-points, 6 steps) to 57 s (52 atoms, 15 k-points, 5 steps) on 16 vCPUs (AMD EPYC), summing to 2.5 min.", "r²SCAN+rVV10 single point, 4 runs: from 4 s (26 atoms, 64 k-points, cell with vacuum) to 6 s (26 atoms, 440 k-points) on one H100 GPU, summing to 20 s.", "r²SCAN+rVV10 single point (13 atoms, 640 k-points): 3.1 min on 4 vCPUs (AMD EPYC 7R43).", "r²SCAN+rVV10 single point (52 atoms, 40 k-points, cell with vacuum): 71 s on 16 vCPUs (AMD EPYC).", "r²SCAN+rVV10 single point with band energies (26 atoms, 64 k-points, bands at 13 k-points, cell with vacuum): 66 s on 16 vCPUs (Intel Xeon).", "Together these used 3.0 vCPU-hours and 20 s of an H100.", "These runs were for 3 cuts of its faces together."]}}